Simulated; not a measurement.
{"formula": "Zr3NbSe8", "space_group": "R-3m", "property": "Bader charges", "method": {"name": "r²SCAN+rVV10, with Bader's analysis of the density", "program": "our DFT code", "known_error": "In our tests on over 100 crystals, our DFT code's and VASP's mean charges of an element differed by 0.01 e in the median, and by about 0.3 e at most, in perchlorates, where our DFT code's match a calculation with all the electrons."}, "notes": ["Sites are numbered by element in the order of the structure's list, and are given only where an element's atoms differ by 0.05 e or more.", "A Bader charge is not an oxidation state: in a salt it's usually smaller, and in an alloy it also counts how the atoms share the space.", "Our own script averages the atoms' charges, and gives any maximum of the density on a bond between two like atoms of a non-metal or metalloid to those atoms.", "Electrons between the atoms, as in an electride, count as an atom's unless the density has a maximum there."], "caution": "The crystal's structure or ground state is in some doubt; see the notes after the results.", "structure": {"cell": {"a": 7.438, "c": 19.026}, "sites": [["Zr", "9d", 0.5, 0, 0.5], ["Nb", "3b", 0, 0, 0.5], ["Se", "6c", 0, 0, 0.2508], ["Se", "18h", 0.1627, 0.8373, 0.5832]], "relaxed_in": "r²SCAN+rVV10", "starting_structure": "a calculated one from the Alexandria database"}, "values": {"mean_charges_e": {"Zr": 1.99, "Nb": 1.72, "Se": -0.96}, "charges_of_unlike_sites_e": {"Se1": -1.01, "Se2": -0.95}, "mean_basin_volumes_Å3": {"Zr": 13.2, "Nb": 13.7, "Se": 31.3}}, "ground_state": {"method": "r²SCAN+rVV10", "program": "our DFT code", "energy_above_hull_meV_per_atom": 51, "magnetic_order": "antiferromagnetic"}, "notes_on_the_results": {"notes": ["The remaining notes are on the crystal's structure and ground state.", "The crystal's relaxation began in space group C2/m with 12 atoms in the primitive cell, and ended within 0.03 Å of the higher symmetry of space group R-3m.", "DFT often gives a metal weak moments that the real one lacks, so this one's may not be real."]}, "run_times": {"this_property": ["Our DFT code, r²SCAN+rVV10 single point with Bader charges (24 atoms, 192 k-points, spin-polarised): 2.8 min on 16 vCPUs (Intel Xeon)."]}}